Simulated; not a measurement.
{"material": "amorphous Sb₁₈Se₈₂", "nominal_atomic_percent": {"Sb": 18.0, "Se": 82.0}, "how_its_cells_were_made": "A learned potential (a NEP) cooled 6 melts of about 100 atoms (starting temperature 1200 K) at 0.7 K/ps, under 0.3 GPa, and another, PET-MAD, annealed them. VASP, in r²SCAN+rVV10 without spin, then relaxed each glass's atoms and volume at 0 K. The melts were cooled under a load, which was chosen to bring six trial glasses near their measured densities. So fast a quench leaves more disorder than a real glass has, and the composition may really crystallise or unmix.", "cell": "Number 4 of 6. One cell's values scatter about the glass's.", "atoms_in_the_cell": {"Sb": 18, "Se": 82}, "structure": {"method": "A learned potential's quench, last relaxed in r²SCAN+rVV10 by our DFT code.", "cubic_cell_side_angstrom": 14.542, "positions_angstrom": {"Sb": [[12.33, 0.78, 13.32], [12.59, 14.34, 7.84], [13.95, 9.01, 5.77], [10.79, 8.71, 3.25], [2.31, 7.99, 13.43], [12.49, 7.99, 8.98], [12.11, 10.77, 11.97], [10.2, 10.27, 6.81], [12.89, 4.28, 0.64], [10.28, 1.14, 2.03], [9.06, 12.52, 9.93], [5.64, 0.71, 7.59], [8.97, 13.8, 13.55], [5.69, 6.24, 10.77], [4.78, 2.55, 11.2], [6.3, 7.45, 0.06], [8.79, 2.71, 7.93], [9.17, 6.16, 12.59]], "Se": [[13.37, 7.2, 0.81], [7.72, 13.08, 1.26], [11.38, 13.18, 14.43], [9.35, 1.88, 14.29], [0.19, 7.52, 7.75], [12.73, 10.96, 6.96], [4.17, 10.4, 6.85], [5.3, 4.27, 3.0], [3.55, 2.76, 2.77], [12.18, 5.53, 9.96], [13.42, 12.19, 3.44], [11.81, 7.59, 5.38], [5.77, 0.81, 14.45], [7.85, 5.27, 0.02], [0.14, 10.64, 13.68], [12.3, 2.13, 8.95], [2.27, 11.63, 7.37], [4.96, 2.9, 13.81], [4.84, 10.23, 14.18], [6.16, 11.34, 7.77], [4.56, 14.33, 5.4], [6.35, 10.32, 9.9], [10.33, 10.24, 10.06], [9.02, 6.57, 8.91], [12.92, 1.76, 1.29], [10.6, 8.12, 13.7], [13.38, 3.36, 7.23], [1.12, 12.05, 10.96], [11.86, 0.52, 5.38], [9.75, 10.82, 4.27], [1.0, 6.77, 1.65], [9.0, 9.41, 0.38], [3.51, 0.26, 11.57], [8.83, 6.96, 3.35], [6.42, 3.12, 6.92], [1.08, 3.04, 10.98], [14.28, 10.06, 2.9], [4.34, 6.37, 2.43], [3.42, 2.04, 8.07], [4.15, 7.5, 4.51], [3.63, 7.56, 9.88], [4.29, 13.26, 9.99], [7.48, 0.5, 2.67], [7.16, 8.02, 12.12], [9.66, 3.43, 3.13], [0.49, 0.08, 6.84], [9.5, 12.75, 7.33], [13.25, 9.83, 0.72], [1.27, 10.48, 9.22], [3.94, 13.81, 14.53], [1.62, 1.73, 14.15], [8.31, 3.39, 10.43], [6.79, 7.25, 8.56], [11.4, 4.18, 13.03], [3.13, 5.51, 8.78], [2.01, 14.21, 3.16], [2.3, 3.05, 4.76], [13.71, 8.84, 11.11], [9.68, 5.05, 7.22], [7.74, 7.5, 5.33], [4.21, 6.15, 13.57], [5.88, 12.13, 11.43], [1.81, 0.45, 8.78], [10.65, 14.34, 10.77], [11.78, 2.9, 5.59], [12.68, 6.12, 12.2], [8.23, 11.06, 13.41], [3.64, 9.87, 12.18], [0.3, 4.07, 4.09], [11.33, 5.01, 2.55], [0.33, 0.13, 12.93], [0.91, 3.81, 13.29], [0.75, 6.37, 3.97], [7.11, 1.39, 10.89], [8.17, 14.12, 4.76], [0.09, 13.54, 1.98], [3.12, 9.25, 1.01], [6.02, 8.9, 4.56], [0.98, 4.91, 9.6], [3.75, 12.98, 2.17], [6.26, 12.76, 4.99], [13.4, 12.81, 10.79]]}}, "density": {"method": "The volume that VASP's r²SCAN+rVV10 gave after the learned potential's quench.", "known_error": "It was about 4% under the measured density in 32 chalcogenide glasses and films.", "g_per_cm3": 4.68}, "thermal_conductivity": {"method": "Calculated by the harmonic theory of Allen and Feldman, in r²SCAN+rVV10 without spin, by our plane-wave PAW DFT code. That relaxed the cell's atoms again at its volume, to 0.003 eV/Å, and found its force constants by perturbation theory, at 300 eV and Γ. They were interpolated to 4×4×4 wavevectors, with the long-ranged forces of the Born charges. A mode's diffusivity sums its couplings to the others by the heat flux, and we gave that sum's delta function a Gaussian's standard deviation of 0.33 meV, which is four spacings of the lower half of the modes. The modes have Bose–Einstein statistics, and the structure is frozen at every temperature. Anharmonicity, the long free paths of sound waves, any electrons' heat and a film's interfaces are left out.", "known_error": "It usually reads low, and it failed its check on changes. For about 35 chalcogenide glasses and films at room temperature, it gave a median of about 0.75 of the measured value, and 0.6 to 1.15 for eight in ten. Most bulk selenides read about 0.7, as did Ge₂Sb₂Te₅, the best-measured film, while one laboratory's films and two Te-rich glasses mostly read high. It followed the changes among bulk Ge–Ga–Se glasses, but among like tellurides it did worse than assuming none. Other temperatures are unchecked, and many such glasses soften or crystallise below 600 K.", "at_300_k_w_per_m_k": 0.137, "along_x_y_and_z_at_300_k_w_per_m_k": [0.154, 0.128, 0.13], "by_temperature_w_per_m_k": {"100 K": 0.127, "150 K": 0.133, "200 K": 0.136, "250 K": 0.137, "300 K": 0.137, "400 K": 0.138, "500 K": 0.139, "600 K": 0.139}}, "run_times": ["r²SCAN+rVV10 relaxation, perturbation theory with a field and Allen–Feldman sums in our DFT code (100 atoms): 1,089 s on 16 vCPUs (AMD EPYC)."]}